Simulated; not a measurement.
{"formula": "Sr2YUS6", "space_group": "P2_1/c", "property": "refractive index and optical absorption", "method": {"name": "r²SCAN+rVV10 by independent particles, moved to HSE06's gap, without excitons, local fields, phonons or spin–orbit coupling", "program": "dft", "known_error": "We have no test on magnets, and in our tests on 54 other crystals with direct gaps over 1.2 eV, it missed the refractive index measured below the gap by 3% on average."}, "notes": ["In a magnet one shift for all transitions is crude, and those within an ion's own shell, which colour many such crystals, are missing. With uranium, spin–orbit coupling could lower the edge by anything from almost nothing to about 1.2 eV, and no value from this spectrum is corrected for that. If p, d or f levels of uranium form a band edge, spin–orbit coupling mixes them, which can brighten a weak or forbidden transition, though not one that parity forbids. r²SCAN+rVV10 misplaces the f levels of uranium, so the transitions from or to them are unreliable.", "Spin–orbit coupling, which is left out, splits a partly filled f shell, and may change the gap and this spectrum markedly.", "The onsets share the error of HSE06's gap. We have no test on such magnets, and in our tests on four magnetic dioxides of actinides HSE06 missed the measured gap by 0.3 eV on average.", "The remaining notes are on the crystal's structure and ground state.", "A partly filled 5f shell has several states in r²SCAN, and a calculation can end in one that is up to 0.1 eV per atom above the lowest, with another gap and another ranking of the magnetic orders.", "The ground state's moments on uranium are the spins alone, without the orbital moments that spin–orbit coupling brings. The real moments on uranium, and their order, may be quite different, or they may vanish.", "r²SCAN puts the filled 5f levels of uranium too high and the empty ones too low, so the real gap may be much wider than r²SCAN's.", "With spin–orbit coupling a gap in r²SCAN+rVV10 is usually too narrow, so it needn't be nearer the real one than the gap without.", "r²SCAN+rVV10 can choose the wrong magnetic order, or give one to a crystal that really has none."], "caution": "The crystal's structure or ground state is in some doubt; see the notes after the results.", "values": {"refractive_index_at_long_wavelengths": 2.35, "electronic_permittivity": 5.54, "refractive_index_at_589_nm": 2.5, "refractive_index_at_589_nm_by_polarisation": {"at 8° from a": 2.48, "nearly perpendicular to the ab plane": 2.5, "along b": 2.51}, "birefringence_at_long_wavelengths": 0.026, "birefringence_at_589_nm": 0.032, "abbe_number": null, "onset_of_direct_absorption_at_1_per_μm_eV": 3.23, "onset_above_band_gap_eV": 0.58, "onset_of_direct_absorption_at_10_per_μm_eV": 3.4, "direct_absorption_at_589_nm_per_μm": 0, "efficiency_of_an_ideal_solar_cell_0.5_μm_thick_by_direct_absorption_percent": 2.9}, "structure": {"cell": {"a": 6.884, "b": 7.395, "c": 12.166, "beta": 124.3}, "sites": [["Sr", "4e", 0.2218, 0.0821, 0.7493], ["Y", "2a", 0, 0, 0], ["U", "2d", 0.5, 0, 0.5], ["S", "4e", 0.1346, 0.1885, 0.442], ["S", "4e", 0.2577, 0.6988, 0.4394], ["S", "4e", 0.3704, 0.0357, 0.2547]], "relaxed_in": "r²SCAN+rVV10", "starting_structure": "a calculated one from the Alexandria database"}, "ground_state": {"method": "r²SCAN+rVV10", "program": "dft", "energy_above_hull_meV_per_atom": 0, "magnetic_order": "antiferromagnetic"}, "notes_on_the_results": {"notes": ["Every transition is moved up by 1.25 eV, which makes the least direct gap 2.65 eV, as in HSE06. That is also its band gap.", "The transition across r²SCAN+rVV10's least direct gap is forbidden or nearly so: its Kane energy 2|p|²/m is under 0.01 eV. The first transition at that point whose mean Kane energy is 1 eV or more lies 2.40 eV higher.", "Direct absorption that is under 1 per μm, but can still matter in a thick piece, begins at the least direct gap of 2.65 eV.", "The polarisations' onsets lie close together: their spread, from where one reaches 1 per μm to where all do, is 0.07 eV.", "Up to 10 eV, the mean ε₂, smoothed by 0.1 eV, has peaks of 5.4 at 3.9 eV, 7.9 at 6.2 eV and 5.6 at 8.9 eV.", "The mean index rises by 0.1317 from 656 to 486 nm, for an Abbe number of 11.4, which doesn't count, since the crystal absorbs at or near those wavelengths.", "Sunlight (AM1.5G) offers 4.5 mA/cm² above the band gap of 2.65 eV, of which a film 500 nm thick on a mirror, with no reflection at its front, absorbs 1.4. With only the radiative loss of a perfect absorber with that gap, a film's efficiency would be 2.9%.", "The remaining notes are on the crystal's structure and ground state.", "The ground state's band edges weren't searched for again with spin–orbit coupling, so its gap with that may be too wide."]}, "run_times": {"this_property": ["HSE06 single point with band energies, 2 runs (40 atoms, 9 k-points, bands at 8 k-points, spin-polarised): 19 to 27 min each on 32 vCPUs (AMD EPYC).", "PBEsol+U single point, 2 runs (40 atoms, 4 k-points, spin-polarised): 72 s to 1.8 min each on 4 vCPUs (Intel Xeon).", "PBEsol+U search for the lowest filling of the orbitals (40 atoms, 4 k-points, spin-polarised, light settings): 86 s on 4 vCPUs (Intel Xeon).", "r²SCAN+rVV10 single point with independent-particle optics, 2 runs (40 atoms, 45 k-points, spin-polarised): 2.1 min (1 k-point for the optics, 168 empty bands) and 58 min (292 empty bands, k·p interpolation between the k-points) on 16 vCPUs (AMD EPYC).", "Together these used 41 vCPU-hours."]}}